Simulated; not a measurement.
{"material": "amorphous SiO₂/largely crystalline HfO₂ with an oxide layer of 50% Ce and 50% Nb", "family": "dipole layers between amorphous silica and largely crystalline hafnia", "design": {"dopant": "Nb", "codopant": "Ce", "share": 50}, "added_cations_1e14_per_cm2": {"Ce": 3.63, "Nb": 3.63}, "method": "Learned potentials made this structure. NEP89 quenched the two films, and PET-MAD relaxed them, and then, with every mass set to 25 u, melted the middle of the stack at 5000 K, held it at 3200 K for 4.5 ps, cooled it to 1400 K in 9 ps and then to 100 K, and relaxed it. r²SCAN at 500 eV (PAW, Γ point, dipole correction) then relaxed it for up to 12 steps, towards 0.12 eV/Å. Atoms tagged 0 stayed where the potentials put them, and those tagged 2 moved as one body. The undoped stacks' and crystalline oxides' values were calculated beforehand in the DFT code, with the same PAW files. A threshold shift is the vacuum step of a blank, which is the same stack with a layer of HfO₂, less this stack's.", "check_against_measurements": "This method missed its check: for six elements, differences between mean shifts were 0.32 V off, where 0.25 was allowed and predicting no change gives 0.44. That supports a large change's direction, and not its size. The other quantities are unchecked. No measured shift was compared for Ce. No measured shift was compared for Nb.", "limits": "There is no silicon channel, gate metal or fixed charge, and the layer was put at the interface by hand. The potentials have no explicit long-range electrostatics. PET-MAD's energies favour large dipoles more than r²SCAN's do, so it probably exaggerates differences between layers. The slab's free faces can set its gap. The melt's height is fixed by an assumed volume for each oxide, which the added thickness mostly repeats.", "note": "This is one small glass. Its step scatters from glass to glass by 0.6 to 1.2 V, depending on the layer, so only the mean of many is a prediction. A state's shares are as the DFT code divides it among the atoms, and another division would give other shares.", "zero_of_the_shifts": "The blank only adds HfO₂ to HfO₂, which should shift nothing, yet its vacuum step lies 0.26 ± 0.05 V from that of the stack with no layer, for an unknown cause. So the zero of these shifts is unsure by about that much, and those from the blank were mostly more negative than the measured ones.", "threshold_shift_of_all_cells_V": {"mean": -0.477, "standard_error": 0.052, "cells": 123, "mean_from_the_stack_with_no_layer": -0.204}, "r2SCAN": {"vacuum_step_hafnia_less_silica_eV": -1.386, "slab_gap_eV": 1.43, "highest_filled_state_shares": {"Si": 0.01, "O": 0.92, "Hf": 0.0, "Nb": 0.02, "Ce": 0.04}, "lowest_empty_state_shares": {"Si": 0.0, "O": 0.04, "Hf": 0.0, "Nb": 0.0, "Ce": 0.96}, "threshold_shift_V": -0.032, "largest_force_left_eV_per_angstrom": 0.103, "dopants": {"Ce": {"effective_coordination_number": 5.2, "oxygen_bond_angstrom": 2.245, "share_of_its_oxygens_on_Si": 0.47, "share_of_its_oxygens_on_Hf": 0.18}, "Nb": {"effective_coordination_number": 4.8, "oxygen_bond_angstrom": 1.923, "share_of_its_oxygens_on_Si": 0.29, "share_of_its_oxygens_on_Hf": 0.29}}, "Si_O_Si_bridges": 40, "oxygens_on_one_Si": 16, "O_O_bonds": 0}, "structure_from_the_learned_potentials": {"cell_angstrom": [10.5, 10.5, 30.0], "elements": "Si O O Si Si Si Si O O Si Si O Si O O O O O O Si O O Si O O O O Si O Si O Si O O O O O O Si O O O Si O Si O Si Si O Si O Si Si O O Si O O O O O O O Si O Si O O O O O O O O O Hf Hf Hf O O O Hf O Hf O Hf O Hf Hf Hf O O O Hf O O Hf Hf O O Hf Hf O O O Hf O O Hf O O Hf O O O O O Hf Hf O O Hf O O Hf O O Hf Hf O O O O O O O O O O O Hf O O O O Nb Nb Ce Nb O O O O O O O O O O O O O Ce O Ce O Nb O Ce O", "tags": "00011000001101010111011001100101111101110100111110001101111001001010101012121222221222212211211211212121112211121121212211221222211121121121112211111111111111111111111111", "positions_angstrom": [[0.76, 0.581, 6.097], [4.452, 4.374, 8.263], [8.65, 3.185, 6.986], [3.156, 3.703, 12.54], [9.711, 5.092, 10.63], [4.683, 7.5, 6.796], [5.706, 1.906, 6.189], [0.191, 9.733, 6.804], [2.17, 0.05, 5.444], [8.631, 1.666, 6.397], [5.979, 6.965, 10.693], [4.38, 7.072, 10.5], [9.533, 9.768, 7.946], [1.705, 4.039, 13.208], [4.379, 6.017, 6.184], [2.117, 7.038, 12.378], [1.183, 1.844, 7.022], [1.637, 0.412, 11.123], [5.768, 6.492, 14.438], [8.269, 10.374, 12.817], [5.341, 3.475, 5.925], [5.727, 10.207, 9.582], [8.485, 7.452, 17.131], [3.704, 10.429, 7.699], [3.813, 7.754, 8.152], [0.499, 1.21, 17.154], [0.257, 6.339, 10.5], [9.352, 4.511, 7.59], [2.787, 3.875, 6.286], [3.67, 2.692, 17.469], [4.206, 8.718, 5.806], [0.093, 4.251, 13.153], [10.206, 9.976, 9.436], [5.449, 6.862, 19.087], [9.732, 8.405, 17.629], [6.304, 8.409, 11.405], [7.197, 1.58, 5.646], [4.241, 10.187, 11.741], [3.194, 4.347, 9.376], [6.917, 6.825, 9.378], [8.646, 0.603, 7.639], [3.433, 4.148, 10.96], [1.56, 3.396, 7.233], [2.054, 3.38, 8.779], [3.181, 7.212, 9.463], [4.166, 4.521, 13.52], [1.153, 7.478, 11.168], [3.19, 0.894, 11.303], [2.038, 8.191, 10.002], [7.62, 7.162, 7.945], [9.89, 1.242, 5.404], [4.726, 0.668, 8.729], [5.773, 9.922, 11.195], [2.213, 10.29, 18.794], [8.622, 8.436, 7.942], [0.173, 10.196, 10.984], [6.027, 5.924, 11.893], [3.801, 1.4, 9.862], [7.53, 0.089, 18.756], [9.582, 4.357, 9.186], [0.354, 4.46, 6.954], [0.275, 8.725, 11.747], [4.675, 0.869, 5.47], [4.265, 4.461, 6.638], [9.507, 0.398, 11.861], [3.661, 10.243, 6.074], [2.51, 5.795, 9.192], [8.454, 5.859, 7.361], [8.389, 2.25, 16.485], [5.608, 1.663, 7.806], [10.278, 3.92, 11.587], [6.298, 7.531, 7.058], [6.216, 4.906, 16.932], [6.655, 1.534, 24.594], [5.019, 10.466, 19.187], [5.217, 1.533, 23.068], [6.326, 1.582, 19.43], [10.472, 5.028, 23.064], [6.329, 10.282, 22.781], [9.1, 5.027, 24.532], [3.803, 6.788, 22.589], [10.467, 1.532, 23.065], [2.47, 1.521, 20.627], [5.214, 8.534, 23.074], [3.801, 10.286, 22.586], [7.802, 10.281, 24.166], [9.061, 3.272, 22.581], [3.835, 6.722, 20.395], [7.805, 6.78, 24.166], [7.805, 3.277, 24.164], [2.418, 3.08, 18.538], [2.454, 8.328, 20.36], [3.844, 8.538, 24.546], [1.09, 4.916, 19.215], [7.752, 5.176, 20.585], [9.055, 6.782, 22.582], [3.512, 10.151, 20.475], [8.754, 10.26, 20.509], [1.403, 8.533, 24.593], [10.218, 4.975, 20.943], [2.552, 6.782, 24.171], [8.883, 3.31, 20.497], [6.338, 3.281, 22.773], [10.22, 1.545, 20.918], [10.176, 8.603, 20.92], [3.633, 3.227, 20.487], [1.088, 3.28, 22.773], [6.66, 5.029, 24.594], [0.955, 1.527, 19.168], [10.16, 10.382, 19.071], [1.902, 8.264, 17.277], [2.554, 3.28, 24.167], [7.704, 1.524, 20.887], [4.905, 8.545, 20.921], [1.081, 6.782, 22.78], [1.778, 6.945, 14.979], [1.079, 10.283, 22.78], [9.004, 6.774, 20.412], [2.55, 10.284, 24.17], [9.096, 8.532, 24.537], [7.429, 3.243, 19.014], [6.165, 8.786, 18.827], [3.845, 1.533, 24.542], [3.81, 3.279, 22.585], [6.488, 5.1, 18.956], [6.33, 6.783, 22.783], [1.408, 5.03, 24.593], [10.466, 8.533, 23.066], [5.221, 5.03, 23.07], [8.828, 6.987, 15.621], [6.888, 0.262, 12.0], [0.227, 6.718, 19.27], [9.051, 10.283, 22.579], [5.031, 4.889, 20.71], [5.022, 1.7, 21.0], [6.656, 8.532, 24.596], [10.343, 3.283, 19.055], [3.874, 3.671, 16.256], [1.403, 1.536, 24.595], [7.709, 8.448, 20.244], [0.837, 8.66, 19.067], [8.169, 6.353, 18.364], [3.849, 5.031, 24.538], [9.095, 1.527, 24.539], [1.064, 5.129, 17.109], [2.334, 6.383, 16.764], [7.977, 2.66, 14.795], [3.752, 7.015, 13.814], [3.202, 9.753, 16.739], [8.434, 8.815, 13.247], [10.118, 5.798, 13.464], [8.424, 5.732, 11.328], [3.293, 9.25, 15.006], [8.196, 0.841, 14.142], [2.455, 4.869, 20.709], [3.612, 1.161, 16.955], [3.288, 2.071, 12.41], [9.711, 3.258, 14.085], [7.222, 8.466, 17.151], [4.587, 8.837, 17.367], [2.871, 6.165, 18.644], [6.041, 2.722, 15.008], [7.647, 6.367, 13.254], [3.947, 6.093, 15.881], [9.35, 0.164, 16.781], [10.448, 9.703, 15.183], [5.442, 4.551, 15.3], [7.393, 4.558, 14.383], [10.431, 7.911, 14.274], [4.838, 2.949, 18.664]]}, "structure_after_r2SCAN": {"cell_angstrom": [10.5, 10.5, 30.0], "elements": "Si O O Si Si Si Si O O Si Si O Si O O O O O O Si O O Si O O O O Si O Si O Si O O O O O O Si O O O Si O Si O Si Si O Si O Si Si O O Si O O O O O O O Si O Si O O O O O O O O O Hf Hf Hf O O O Hf O Hf O Hf O Hf Hf Hf O O O Hf O O Hf Hf O O Hf Hf O O O Hf O O Hf O O Hf O O O O O Hf Hf O O Hf O O Hf O O Hf Hf O O O O O O O O O O O Hf O O O O Nb Nb Ce Nb O O O O O O O O O O O O O Ce O Ce O Nb O Ce O", "tags": "00011000001101010111011001100101111101110100111110001101111001001010101012121222221222212211211211212121112211121121212211221222211121121121112211111111111111111111111111", "positions_angstrom": [[0.76, 0.581, 6.097], [4.452, 4.374, 8.263], [8.65, 3.185, 6.986], [3.324, 3.567, 12.506], [9.8, 5.007, 10.636], [4.683, 7.5, 6.796], [5.706, 1.906, 6.189], [0.191, 9.733, 6.804], [2.17, 0.05, 5.444], [8.631, 1.666, 6.397], [6.046, 6.95, 10.71], [4.446, 6.965, 10.477], [9.533, 9.768, 7.946], [1.911, 3.955, 13.207], [4.379, 6.017, 6.184], [2.151, 6.996, 12.389], [1.183, 1.844, 7.022], [1.655, 0.36, 11.125], [6.08, 6.265, 14.507], [8.35, 10.169, 12.827], [5.341, 3.475, 5.925], [5.786, 10.276, 9.59], [8.922, 7.13, 17.034], [3.704, 10.429, 7.699], [3.813, 7.754, 8.152], [0.955, 0.893, 17.05], [0.248, 6.333, 10.508], [9.352, 4.511, 7.59], [2.787, 3.875, 6.286], [4.098, 2.282, 17.344], [4.206, 8.718, 5.806], [0.3, 4.078, 13.07], [10.232, 9.939, 9.422], [5.912, 6.504, 18.985], [10.184, 8.063, 17.501], [6.342, 8.417, 11.324], [7.197, 1.58, 5.646], [4.274, 10.119, 11.696], [3.217, 4.311, 9.378], [6.983, 6.773, 9.4], [8.646, 0.603, 7.639], [3.533, 4.068, 10.942], [1.56, 3.396, 7.233], [2.054, 3.38, 8.779], [3.235, 7.167, 9.466], [4.417, 4.316, 13.449], [1.218, 7.425, 11.15], [3.212, 0.809, 11.277], [2.112, 8.161, 10.015], [7.62, 7.162, 7.945], [9.89, 1.242, 5.404], [4.726, 0.668, 8.729], [5.826, 9.927, 11.19], [2.703, 9.909, 18.656], [8.622, 8.436, 7.942], [0.203, 10.128, 10.967], [6.07, 6.022, 12.008], [3.779, 1.373, 9.848], [8.029, -0.28, 18.635], [9.582, 4.357, 9.186], [0.354, 4.46, 6.954], [0.335, 8.665, 11.726], [4.675, 0.869, 5.47], [4.265, 4.461, 6.638], [9.521, 0.282, 11.846], [3.661, 10.243, 6.074], [2.522, 5.764, 9.246], [8.454, 5.859, 7.361], [8.809, 1.99, 16.452], [5.608, 1.663, 7.806], [10.529, 3.834, 11.483], [6.298, 7.531, 7.058], [6.576, 4.582, 16.892], [7.195, 1.158, 24.472], [5.512, 10.103, 19.102], [5.757, 1.156, 22.946], [6.834, 1.218, 19.299], [11.013, 4.652, 22.942], [6.87, 9.905, 22.659], [9.64, 4.65, 24.41], [4.344, 6.412, 22.466], [11.007, 1.156, 22.943], [2.995, 1.122, 20.514], [5.755, 8.158, 22.951], [4.342, 9.91, 22.463], [8.343, 9.905, 24.044], [9.602, 2.896, 22.458], [4.302, 6.329, 20.261], [8.345, 6.404, 24.044], [8.346, 2.901, 24.042], [2.883, 2.69, 18.444], [2.954, 7.944, 20.21], [4.384, 8.162, 24.424], [1.57, 4.532, 19.121], [8.28, 4.829, 20.502], [9.596, 6.406, 22.459], [4.002, 9.75, 20.362], [9.267, 9.897, 20.393], [1.943, 8.157, 24.471], [10.746, 4.607, 20.826], [3.093, 6.406, 24.048], [9.369, 2.949, 20.392], [6.878, 2.904, 22.65], [10.749, 1.154, 20.811], [10.695, 8.243, 20.79], [4.152, 2.832, 20.367], [1.629, 2.904, 22.651], [7.201, 4.652, 24.471], [1.452, 1.15, 19.069], [10.648, 10.024, 18.938], [2.329, 7.911, 17.123], [3.094, 2.904, 24.045], [8.23, 1.154, 20.758], [5.405, 8.169, 20.801], [1.622, 6.406, 22.658], [2.096, 6.569, 14.895], [1.62, 9.907, 22.657], [9.523, 6.42, 20.303], [3.09, 9.907, 24.048], [9.636, 8.156, 24.414], [7.886, 2.912, 18.939], [6.638, 8.424, 18.762], [4.386, 1.157, 24.42], [4.351, 2.903, 22.462], [6.995, 4.775, 18.893], [6.87, 6.407, 22.66], [1.949, 4.654, 24.471], [11.007, 8.157, 22.944], [5.762, 4.654, 22.947], [9.207, 6.692, 15.505], [6.935, 0.166, 12.111], [0.718, 6.351, 19.142], [9.592, 9.907, 22.457], [5.555, 4.5, 20.561], [5.572, 1.366, 20.885], [7.196, 8.155, 24.474], [10.816, 2.896, 18.965], [4.213, 3.336, 16.177], [1.943, 1.16, 24.472], [8.217, 8.085, 20.141], [1.312, 8.299, 18.918], [8.647, 6.011, 18.253], [4.389, 4.655, 24.416], [9.636, 1.151, 24.416], [1.438, 4.718, 17.024], [2.681, 5.981, 16.649], [8.272, 2.405, 14.79], [4.083, 6.699, 13.668], [3.658, 9.349, 16.61], [8.539, 8.604, 13.209], [10.301, 5.608, 13.386], [8.471, 5.483, 11.388], [3.78, 8.744, 14.873], [8.422, 0.564, 14.203], [2.985, 4.494, 20.585], [4.029, 0.765, 16.784], [3.375, 1.949, 12.407], [9.946, 3.024, 13.952], [7.643, 8.114, 17.066], [5.02, 8.475, 17.301], [3.31, 5.799, 18.501], [6.364, 2.404, 15.044], [7.891, 6.227, 13.324], [4.284, 5.723, 15.763], [9.773, -0.101, 16.676], [10.848, 9.453, 15.056], [5.766, 4.279, 15.284], [7.61, 4.275, 14.306], [10.849, 7.654, 14.174], [5.289, 2.481, 18.506]]}, "run_times": ["melt and quench of 2 cells with the learned potential PET-MAD, 64 runs (170 atoms): 2,594 to 6,460 s each on 4 vCPUs (AMD EPYC, Intel Xeon).", "r²SCAN relaxation, 128 runs (170 atoms): 470 to 13,228 s each on 16 vCPUs (AMD EPYC, Intel Xeon).", "HSE06 single point, 4 runs (170 atoms): 803 to 1,091 s each on 16 vCPUs (AMD EPYC)."]}